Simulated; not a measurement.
{"formula": "Mg2Pd4SnBi", "space_group": "R-3m", "property": "Mössbauer parameters", "of": {"nucleus": "119Sn"}, "method": {"name": "r²SCAN", "program": "dft", "known_error": "In our tests its isomer shifts missed 27 measured ones by 0.12 mm/s on average, and its splittings were typically a quarter off, and too large for tin(II)."}, "notes": ["The parameters are for atoms at rest. Velocities are for the γ ray of 23.87 keV. The splitting has the sign of eQVzz, for the excited level's tabulated quadrupole moment Q of −132 mb (Stone, IAEA, INDC(NDS)-0833, 2021).", "The isomer shift is against CaSnO₃ or SnO₂, from the density at the nucleus by a straight line that is fitted to the measured shifts of 27 sites. How well it ranks similar crystals hasn't been tested.", "Spin–orbit coupling is left out, which can move the gradients at and beside Sn and Bi. In our tests it moved some heavy elements' by next to nothing, and Bi's in Bi₂Se₃ by over half."], "values": {"sites": {"Sn": {"isomer_shift_mm_per_s": 1.44, "quadrupole_splitting_mm_per_s": 0.2, "Vzz_1e21_V_per_m2": -2.46, "asymmetry": 0, "Vzz_axis": "along c (towards a neighbouring Pd)"}}}, "structure": {"cell": {"a": 4.607, "c": 22.936}, "sites": [["Mg", "6c", 0, 0, 0.2508], ["Pd", "6c", 0, 0, 0.1181], ["Pd", "6c", 0, 0, 0.3704], ["Sn", "3a", 0, 0, 0], ["Bi", "3b", 0, 0, 0.5]], "relaxed_in": "r²SCAN", "starting_structure": "a calculated one from the Alexandria database"}, "ground_state": {"method": "r²SCAN", "program": "dft", "energy_above_hull_meV_per_atom": 43, "magnetic_order": "none"}, "notes_on_the_results": {"notes": ["By Löwdin's projections, Sn's valence shell holds 1.42 s and 3.20 p electrons, of which the p orbital along the axis of Vzz holds 1.07 electrons, and the two across it 1.07 each on average. These counts move charge from anions to cations, so they compare only between sites with like neighbours, and to about 0.03 electron. In our tests an imbalance of under 0.2 electron followed the gradient poorly. In a few test crystals an s electron was worth about +3.6 mm/s of shift, and a p electron −0.4."]}, "run_times": {"this_property": ["r²SCAN single point with electric field gradients (8 atoms, 2,916 k-points): 15 s on 16 vCPUs (AMD EPYC).", "r²SCAN single point with electric field gradients (8 atoms, 1,372 k-points): 23 s on 4 vCPUs (AMD EPYC).", "r²SCAN single point (8 atoms, 784 k-points): 22 s on 4 vCPUs (AMD EPYC).", "Together these used 7.0 vCPU-minutes."]}}